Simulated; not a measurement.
{"material": "amorphous SiO₂/largely crystalline HfO₂ with an oxide layer of 75% Li and 25% Dy", "family": "dipole layers between amorphous silica and largely crystalline hafnia", "design": {"dopant": "Li", "codopant": "Dy", "share": 25}, "added_cations_1e14_per_cm2": {"Dy": 1.81, "Li": 5.44}, "method": "Learned potentials made this structure. NEP89 quenched the two films, and PET-MAD relaxed them, and then, with every mass set to 25 u, melted the middle of the stack at 5000 K, held it at 3200 K for 4.5 ps, cooled it to 1400 K in 9 ps and then to 100 K, and relaxed it. r²SCAN in our DFT code at 500 eV (PAW, Γ point, dipole correction) then relaxed it for up to 12 steps, towards 0.12 eV/Å. Atoms tagged 0 stayed where the potentials put them, and those tagged 2 moved as one body. The undoped stacks' and crystalline oxides' values were calculated beforehand in our DFT code, with the same PAW files. A threshold shift is the vacuum step of a blank, which is the same stack with a layer of HfO₂, less this stack's. The learned potential is poor for open 4f shells, so it melted Y in place of Dy, and only the DFT relaxation tells the two apart. There Dy is trivalent, with its 4f electrons held in the core, so their levels are left out of the gap.", "check_against_measurements": "This method missed its check: for six elements, differences between mean shifts were 0.32 V off, where 0.25 was allowed and predicting no change gives 0.44. That supports a large change's direction, and not its size. The other quantities are unchecked. Measured with Dy alone, in other stacks: about −0.25 V from a 1 nm cap, of which an unknown share reached the interface (Van Elshocht et al., Journal of Vacuum Science and Technology B 27, 209, 2009). No measured shift was compared for Li.", "limits": "There is no silicon channel, gate metal or fixed charge, and the layer was put at the interface by hand. The potentials have no explicit long-range electrostatics. PET-MAD's energies favour large dipoles more than r²SCAN's do, so it probably exaggerates differences between layers. The slab's free faces can set its gap. The melt's height is fixed by an assumed volume for each oxide, which the added thickness mostly repeats.", "note": "This is one small glass. Its step scatters from glass to glass by 0.6 to 1.2 V, depending on the layer, so only the mean of many is a prediction. A state's shares are as our DFT code divides it among the atoms, and another division would give other shares.", "caution": "Some of these results are doubtful; see the notes after them.", "zero_of_the_shifts": "The blank only adds HfO₂ to HfO₂, which should shift nothing, yet its vacuum step lies 0.26 ± 0.05 V from that of the stack with no layer, for an unknown cause. So the zero of these shifts is unsure by about that much, and those from the blank were mostly more negative than the measured ones.", "threshold_shift_of_all_cells_V": {"mean": -0.707, "standard_error": 0.075, "cells": 128, "mean_from_the_stack_with_no_layer": -0.443}, "r2SCAN": {"vacuum_step_hafnia_less_silica_eV": -1.334, "slab_gap_eV": 3.8, "highest_filled_state_shares": {"Si": 0.04, "O": 0.93, "Hf": 0.0, "Li": 0.03, "Dy": 0.0}, "lowest_empty_state_shares": {"Si": 0.0, "O": 0.39, "Hf": 0.61, "Li": 0.0, "Dy": 0.0}, "threshold_shift_V": 0.086, "largest_force_left_eV_per_angstrom": 0.097, "dopants": {"Dy": {"effective_coordination_number": 4.46, "oxygen_bond_angstrom": 2.203, "share_of_its_oxygens_on_Si": 0.78, "share_of_its_oxygens_on_Hf": 0.56}, "Li": {"effective_coordination_number": 2.97, "oxygen_bond_angstrom": 1.939, "share_of_its_oxygens_on_Si": 0.75, "share_of_its_oxygens_on_Hf": 0.44}}, "Si_O_Si_bridges": 38, "oxygens_on_one_Si": 20, "O_O_bonds": 0}, "structure_from_the_learned_potentials": {"cell_angstrom": [10.5, 10.5, 28.0], "elements": "Si O O O O O O Si O Si O O Si O Si Si O O O O O O O Si O Si Si Si O Si O O Si O Si O O O Si Si O O O O O O Si Si O O O O O O Si Si O O O O O Si Si O O O O Si O Si O Si Hf O O Hf O O Hf Hf Hf O O Hf O O Hf O O O O O O Hf Hf O O Hf O O O O O O O O Hf O O Hf O O Hf Hf O O Hf O O O O O O Hf O Hf O O O Hf O O O Hf Hf Hf Hf O O O O O Hf Hf Li Li O O O O Dy Dy Li Li O O Li Li", "tags": "11101010101011101001100101010110001111101001011000011100110100110100000121111222111222112121221211121112111222122122121122212111121221212121222211111111111111", "positions_angstrom": [[7.268, 4.016, 12.036], [3.464, 1.718, 9.56], [9.516, 8.683, 9.655], [4.388, 4.452, 6.24], [4.241, 10.096, 15.246], [7.135, 4.186, 6.173], [0.322, 0.236, 11.05], [8.097, 5.47, 6.548], [2.077, 1.959, 12.125], [2.338, 1.19, 5.984], [6.478, 1.278, 9.957], [5.652, 2.505, 7.617], [5.705, 7.563, 9.827], [7.158, 6.753, 9.896], [0.114, 1.284, 15.054], [0.326, 8.301, 8.609], [9.797, 7.415, 18.6], [5.387, 7.601, 8.218], [7.51, 8.94, 7.151], [7.69, 10.455, 11.915], [3.969, 6.384, 13.191], [2.685, 3.723, 7.952], [7.8, 0.941, 7.742], [10.0, 3.663, 13.119], [9.202, 10.196, 5.596], [0.793, 1.807, 11.145], [0.176, 9.542, 5.927], [3.766, 6.506, 14.77], [9.549, 5.746, 5.847], [5.577, 2.089, 15.773], [8.493, 4.29, 13.087], [5.148, 8.707, 5.956], [6.307, 1.23, 8.389], [0.181, 9.492, 7.541], [5.544, 9.085, 15.313], [6.106, 5.075, 12.445], [1.318, 8.51, 9.933], [4.697, 6.612, 10.688], [7.336, 5.271, 9.269], [5.132, 10.328, 6.212], [6.848, 2.474, 12.228], [1.743, 5.409, 6.012], [5.978, 4.854, 8.454], [10.111, 2.714, 11.81], [0.517, 6.892, 7.819], [3.712, 4.295, 11.605], [4.604, 5.549, 11.915], [0.481, 6.482, 6.245], [0.49, 7.967, 5.459], [2.345, 2.781, 5.527], [3.814, 0.568, 5.667], [5.842, 9.048, 10.317], [10.063, 8.546, 12.306], [10.335, 2.742, 14.408], [2.765, 4.144, 6.382], [6.256, 7.944, 6.887], [7.689, 4.255, 10.479], [6.549, 9.147, 14.072], [8.501, 5.274, 8.124], [6.19, 3.44, 16.417], [6.557, 0.323, 5.549], [7.849, 10.387, 6.48], [6.495, 1.016, 11.585], [2.333, 7.217, 15.124], [1.267, 0.123, 5.355], [0.965, 2.477, 9.674], [5.297, 0.058, 7.838], [2.272, 2.344, 8.697], [1.971, 1.234, 7.568], [5.749, 4.013, 7.063], [7.004, 6.656, 6.268], [0.071, 9.145, 10.879], [9.958, 2.34, 22.21], [1.831, 0.606, 18.811], [7.176, 4.246, 19.07], [0.505, 5.751, 18.465], [1.825, 7.713, 18.976], [3.56, 4.088, 22.637], [2.118, 7.587, 21.115], [4.709, 5.837, 22.203], [3.154, 4.092, 17.3], [4.582, 7.244, 18.295], [4.02, 5.134, 15.606], [9.956, 5.839, 22.219], [5.958, 5.838, 20.618], [6.0, 0.586, 22.584], [0.386, 2.279, 18.467], [1.916, 4.027, 19.018], [8.809, 7.59, 22.645], [4.958, 0.71, 11.956], [8.812, 0.596, 22.645], [9.716, 0.577, 18.904], [8.81, 4.088, 22.64], [4.707, 9.334, 22.209], [0.241, 9.338, 18.551], [0.708, 9.332, 20.633], [9.215, 9.306, 17.113], [8.201, 0.552, 17.157], [2.166, 5.827, 17.288], [0.751, 4.09, 22.583], [4.702, 4.214, 18.504], [7.155, 5.971, 16.839], [8.011, 2.355, 17.836], [3.236, 9.336, 20.821], [1.522, 9.306, 16.911], [1.681, 0.798, 14.993], [2.876, 7.8, 17.276], [8.487, 2.34, 20.821], [0.752, 0.589, 22.583], [7.373, 7.589, 21.112], [9.558, 0.221, 14.403], [3.56, 7.587, 22.636], [9.959, 9.338, 22.22], [6.029, 5.846, 18.507], [8.486, 9.341, 20.834], [3.232, 5.837, 20.82], [8.467, 9.389, 13.498], [0.715, 2.338, 20.628], [4.606, 2.324, 14.537], [4.574, 1.736, 17.142], [0.706, 5.842, 20.632], [3.239, 2.336, 20.827], [6.001, 4.094, 22.584], [6.154, 2.576, 18.467], [3.561, 0.585, 22.64], [5.694, 9.093, 18.559], [0.536, 4.911, 13.197], [6.514, 9.063, 16.682], [1.981, 2.481, 17.007], [7.374, 0.59, 21.117], [6.72, 0.429, 18.767], [8.485, 5.84, 20.83], [6.0, 7.584, 22.579], [8.603, 7.393, 16.839], [7.371, 4.09, 21.112], [2.76, 0.531, 16.907], [4.707, 2.337, 22.216], [10.138, 6.159, 16.412], [5.961, 2.344, 20.633], [7.106, 7.614, 18.961], [0.75, 7.589, 22.593], [5.961, 9.333, 20.626], [2.122, 4.087, 21.111], [2.124, 0.586, 21.112], [7.681, 9.353, 10.111], [8.322, 4.12, 17.377], [9.981, 4.076, 18.282], [8.907, 7.812, 14.776], [6.787, 1.007, 15.725], [4.806, 7.589, 15.457], [3.474, 0.9, 13.505], [0.282, 6.721, 14.405], [6.06, 5.002, 15.486], [3.905, 2.575, 11.044], [10.118, 1.412, 16.598], [3.915, 9.592, 17.832], [4.429, 0.006, 10.003], [2.124, 4.04, 12.365]]}, "structure_after_r2SCAN": {"cell_angstrom": [10.5, 10.5, 28.0], "elements": "Si O O O O O O Si O Si O O Si O Si Si O O O O O O O Si O Si Si Si O Si O O Si O Si O O O Si Si O O O O O O Si Si O O O O O O Si Si O O O O O Si Si O O O O Si O Si O Si Hf O O Hf O O Hf Hf Hf O O Hf O O Hf O O O O O O Hf Hf O O Hf O O O O O O O O Hf O O Hf O O Hf Hf O O Hf O O O O O O Hf O Hf O O O Hf O O O Hf Hf Hf Hf O O O O O Hf Hf Li Li O O O O Dy Dy Li Li O O Li Li", "tags": "11101010101011101001100101010110001111101001011000011100110100110100000121111222111222112121221211121112111222122122121122212111121221212121222211111111111111", "positions_angstrom": [[7.211, 4.086, 12.027], [3.451, 1.718, 9.568], [9.51, 8.704, 9.643], [4.388, 4.452, 6.24], [4.15, 10.208, 15.138], [7.135, 4.186, 6.173], [0.297, 0.284, 11.03], [8.097, 5.47, 6.548], [2.005, 2.066, 12.088], [2.338, 1.19, 5.984], [6.461, 1.351, 9.947], [5.652, 2.505, 7.617], [5.717, 7.596, 9.814], [7.165, 6.778, 9.882], [0.027, 1.406, 14.958], [0.326, 8.301, 8.609], [9.671, 7.587, 18.478], [5.387, 7.601, 8.218], [7.51, 8.94, 7.151], [7.687, 10.547, 11.831], [3.886, 6.505, 13.075], [2.685, 3.723, 7.952], [7.8, 0.941, 7.742], [9.954, 3.767, 13.032], [9.202, 10.196, 5.596], [0.732, 1.871, 11.106], [0.176, 9.542, 5.927], [3.664, 6.66, 14.646], [9.549, 5.746, 5.847], [5.438, 2.256, 15.622], [8.448, 4.395, 13.045], [5.148, 8.707, 5.956], [6.307, 1.23, 8.389], [0.181, 9.492, 7.541], [5.46, 9.219, 15.186], [6.051, 5.148, 12.429], [1.311, 8.544, 9.932], [4.683, 6.655, 10.633], [7.329, 5.292, 9.258], [5.132, 10.328, 6.212], [6.797, 2.544, 12.24], [1.743, 5.409, 6.012], [5.978, 4.854, 8.454], [10.033, 2.781, 11.745], [0.517, 6.892, 7.819], [3.679, 4.35, 11.557], [4.556, 5.614, 11.864], [0.481, 6.482, 6.245], [0.49, 7.967, 5.459], [2.345, 2.781, 5.527], [3.814, 0.568, 5.667], [5.86, 9.083, 10.299], [10.046, 8.6, 12.289], [10.282, 2.873, 14.334], [2.765, 4.144, 6.382], [6.256, 7.944, 6.887], [7.651, 4.283, 10.476], [6.482, 9.292, 13.958], [8.501, 5.274, 8.124], [6.063, 3.61, 16.25], [6.557, 0.323, 5.549], [7.849, 10.387, 6.48], [6.468, 1.093, 11.567], [2.235, 7.388, 14.972], [1.267, 0.123, 5.355], [0.937, 2.498, 9.627], [5.297, 0.058, 7.838], [2.272, 2.344, 8.697], [1.971, 1.234, 7.568], [5.749, 4.013, 7.063], [7.004, 6.656, 6.268], [0.058, 9.192, 10.857], [9.809, 2.529, 22.067], [1.69, 0.788, 18.687], [7.049, 4.429, 18.923], [0.385, 5.925, 18.321], [1.696, 7.892, 18.842], [3.411, 4.278, 22.494], [1.968, 7.776, 20.972], [4.559, 6.026, 22.06], [3.023, 4.261, 17.167], [4.463, 7.434, 18.154], [3.893, 5.289, 15.484], [9.807, 6.028, 22.076], [5.809, 6.027, 20.475], [5.851, 0.776, 22.441], [0.233, 2.458, 18.335], [1.784, 4.218, 18.877], [8.659, 7.779, 22.502], [4.934, 0.758, 11.913], [8.662, 0.785, 22.502], [9.567, 0.75, 18.784], [8.66, 4.277, 22.497], [4.558, 9.524, 22.066], [0.108, 9.519, 18.412], [0.558, 9.521, 20.49], [9.095, 9.476, 16.975], [8.076, 0.719, 17.019], [2.056, 6.012, 17.159], [0.602, 4.28, 22.44], [4.577, 4.394, 18.348], [7.039, 6.137, 16.703], [7.896, 2.539, 17.66], [3.086, 9.525, 20.678], [1.403, 9.474, 16.787], [1.585, 0.914, 14.892], [2.758, 7.98, 17.154], [8.338, 2.529, 20.678], [0.602, 0.778, 22.44], [7.224, 7.778, 20.969], [9.464, 0.35, 14.311], [3.41, 7.776, 22.493], [9.809, 9.528, 22.078], [5.901, 6.025, 18.363], [8.337, 9.53, 20.691], [3.083, 6.027, 20.677], [8.412, 9.486, 13.42], [0.565, 2.527, 20.485], [4.453, 2.446, 14.387], [4.442, 1.924, 16.995], [0.557, 6.031, 20.489], [3.089, 2.525, 20.684], [5.852, 4.283, 22.441], [6.048, 2.758, 18.305], [3.411, 0.774, 22.497], [5.567, 9.275, 18.424], [0.492, 5.011, 13.095], [6.406, 9.216, 16.562], [1.847, 2.655, 16.882], [7.225, 0.779, 20.974], [6.593, 0.617, 18.626], [8.336, 6.029, 20.688], [5.85, 7.773, 22.436], [8.486, 7.56, 16.731], [7.222, 4.28, 20.969], [2.627, 0.711, 16.804], [4.557, 2.526, 22.073], [10.038, 6.319, 16.299], [5.811, 2.533, 20.49], [6.977, 7.789, 18.823], [0.601, 7.779, 22.45], [5.812, 9.522, 20.484], [1.973, 4.276, 20.968], [1.974, 0.775, 20.97], [7.684, 9.432, 10.067], [8.199, 4.314, 17.228], [9.846, 4.257, 18.163], [8.808, 7.925, 14.678], [6.652, 1.175, 15.6], [4.736, 7.72, 15.307], [3.391, 0.942, 13.406], [0.188, 6.84, 14.28], [5.966, 5.184, 15.349], [3.898, 2.643, 11.011], [10.021, 1.542, 16.493], [3.788, 9.786, 17.731], [4.414, 0.034, 9.999], [2.095, 4.107, 12.335]]}, "notes_on_the_results": {"known_limit": "Where our DFT code holds a lanthanide's 4f shell in the core, it uses pslibrary's PAW files with an added f projector. That projector was set by agreement with VASP, so a repeat in VASP isn't wholly independent. "}, "run_times": ["melt and quench of 2 cells with the learned potential PET-MAD, 64 runs (158 atoms): 2,567 to 4,824 s each on 4 vCPUs (AMD EPYC, Intel Xeon).", "r²SCAN relaxation in our DFT code, 128 runs (158 atoms): 110 to 700 s each on 16 vCPUs (AMD EPYC, Intel Xeon).", "HSE06 single point in our DFT code, 4 runs (158 atoms): 462 to 659 s each on 16 vCPUs (AMD EPYC)."]}